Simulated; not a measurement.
{"formula": "La3CuO6", "space_group": "Cmc2_1", "property": "electronic permittivity and Born charges", "method": {"name": "HSE06 perturbation theory, with the ions held, on the structure from r²SCAN, in its magnetic order", "program": "dft", "known_error": "In our tests of HSE06 on 15 magnetic insulators, beside four in which it gave no value or didn't finish, the electronic permittivity was typically 6% from the measured one, and no crystal's mean error was much over 10%, except in two compounds of Eu, whose values were 20 and 51% too high."}, "notes": ["The indices and the reflectance, at normal incidence, hold well below the gap and above the vibrations, and the polarisability is by Clausius and Mossotti's relation. A single permittivity is a mean over directions, and the single index and the reflectance follow from the mean electronic permittivity. The principal indices are listed lowest first, and the birefringence is their spread.", "Tensors have x along a and y in the plane of a and b, and a Born tensor is that of the atom at its site's listed position, with a row for each direction of the field. An element's sites are numbered in the structure's order.", "The structure's stability wasn't tested in HSE06.", "The remaining notes are on the crystal's structure and ground state.", "r²SCAN can choose the wrong magnetic order, or give one to a crystal that really has none."], "caution": "Some of these results are doubtful; see the notes after them.", "structure": {"cell": {"a": 9.367, "b": 11.782, "c": 5.731}, "sites": [["La", "4a", 0, 0.1058, 0], ["La", "8b", 0.1941, 0.3924, 0.036], ["Cu", "4a", 0, 0.3112, 0.5675], ["O", "4a", 0, 0.2865, 0.2427], ["O", "4a", 0, 0.4522, 0.7315], ["O", "8b", 0.1499, 0.2424, 0.7395], ["O", "8b", 0.159, 0.0108, 0.2718]], "relaxed_in": "r²SCAN", "starting_structure": "a calculated one from the Alexandria database"}, "values": {"electronic_permittivity": 4.61, "refractive_index": 2.15, "principal_refractive_indices": [2.113, 2.139, 2.185], "birefringence": 0.073, "reflectance_below_the_gap": 0.133, "electronic_polarisability_Å3_per_formula_unit": 20.6, "electronic_permittivity_tensor": [[4.46, 0, 0], [0, 4.58, 0], [0, 0, 4.78]], "born_charges_e": [{"site": "La1", "mean": 4.08, "tensor": [[3.48, 0, 0], [0, 4.38, -0.32], [0, 0.04, 4.37]]}, {"site": "La2", "mean": 4.22, "tensor": [[4.48, 0.52, 0.68], [0.22, 3.93, 0.06], [0.07, -0.17, 4.25]]}, {"site": "Cu", "mean": 1.25, "tensor": [[0.37, 0, 0], [0, 0.41, 0.2], [0, 0.27, 2.97]]}, {"site": "O1", "mean": -2.68, "tensor": [[-1.98, 0, 0], [0, -2.05, -0.33], [0, -0.06, -4.0]]}, {"site": "O2", "mean": -1.91, "tensor": [[-1.95, 0, 0], [0, -1.73, 0.21], [0, 0.03, -2.03]]}, {"site": "O3", "mean": -1.91, "tensor": [[-1.71, 0.18, 0.15], [0.24, -1.99, -0.29], [0.02, -0.19, -2.02]]}, {"site": "O4", "mean": -2.69, "tensor": [[-2.73, -0.18, -0.14], [-0.13, -2.44, -0.12], [-0.06, -0.21, -2.88]]}]}, "ground_state": {"method": "r²SCAN", "program": "dft", "energy_above_hull_meV_per_atom": 85, "magnetic_order": "ferromagnetic"}, "notes_on_the_results": {"notes": ["Where the gap without exact exchange is narrow or closed, as it is here, HSE06's electronic permittivity can be far off.", "The remaining notes are on the crystal's structure and ground state.", "Another structure of this formula, one from OQMD in space group P2/m, lies 83 meV per atom below the crystal.", "Without a U, the gap in r²SCAN of a compound with moments on an open d shell can be several times too narrow."]}, "run_times": {"this_property": ["HSE06 single point (20 atoms, 32 k-points, spin-polarised): 61 s on 16 vCPUs (AMD EPYC).", "HSE06 DFPT permittivity and Born charges with their ground state (20 atoms, 32 k-points, further k-points of its own for the field's response, spin-polarised): 13 min on 32 vCPUs (Intel Xeon).", "Together these used 7.3 vCPU-hours."]}}